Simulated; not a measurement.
{"formula": "BaPtAuSn2", "space_group": "P4/nmm", "property": "surface energy and work function", "of": {"face": "(1 0 1)", "termination": "half a plane of Ba, with AuSn at 1.11 Å beneath it as cut"}, "method": {"name": "r²SCAN on a slab", "program": "dft"}, "notes": ["The cut leaves half of one plane on each side, and a face that ends in a whole plane can have very different values.", "The cut breaks 10.5 Ba–Au (3.60 Å), 10.5 Ba–Sn (3.62 to 3.65 Å), 7.0 Ba–Pt (3.72 Å), 3.5 Au–Au (3.41 Å), 3.5 Au–Sn (2.82 Å) and 3.5 Pt–Sn (2.72 Å) bonds per nm², for the two new faces together.", "The slab is bare and stoichiometric. A learned potential (PET-OMat) chose its cut and starting positions, from which r²SCAN relaxed it.", "The values leave out spin–orbit coupling."], "caution": "Some of these results are doubtful; see the notes after them.", "values": {"surface_energy_J_per_m2": null, "work_function_eV": null}, "structure": {"origin_choice": 2, "cell": {"a": 4.823, "c": 10.806}, "sites": [["Ba", "2c", 0.25, 0.25, 0.2468], ["Pt", "2c", 0.25, 0.25, 0.6168], ["Au", "2a", 0.75, 0.25, 0], ["Sn", "2b", 0.75, 0.25, 0.5], ["Sn", "2c", 0.25, 0.25, 0.8653]], "relaxed_in": "r²SCAN", "starting_structure": "a calculated one from the Open Quantum Materials Database", "slab": {"atoms": 30, "thickness_A": 13.2, "surface_cell": {"a": 4.82, "b": 11.83, "gamma": 90.0}}}, "ground_state": {"method": "r²SCAN", "program": "dft", "energy_above_hull_meV_per_atom": 0, "magnetic_order": "none"}, "notes_on_the_results": {"notes": ["More than 3.5 Å below the face, neighbouring atoms move 0.5 Å against each other as the slab relaxes, so it may no longer be a piece of this crystal. So its figures are unreliable, and none is given as a value."], "on_the_method": {"known_error": "None applies, since it gives no value."}}, "run_times": {"this_property": ["The learned potential PET-OMat, first guess at the structure, which DFT may not use (10 atoms): 7 s on 4 vCPUs (Intel Xeon).", "The learned potential PET-OMat, screening and relaxations of candidate slabs, 4 runs (at most 112 atoms): from 31 s (1 face) to 6.1 min (13 faces) on 16 vCPUs, summing to 8.3 min.", "r²SCAN relaxation in a fixed cell, 6 runs (cell with vacuum): from 16 s (10 atoms, 64 k-points, 4 steps) to 2.6 min (30 atoms, 32 k-points, 9 steps) on 16 vCPUs (Intel Xeon), summing to 8.7 min.", "r²SCAN single point, 9 runs: from 27 s (10 atoms, 864 k-points) to 2.4 min (30 atoms, 60 k-points, cell with vacuum) on 16 vCPUs (Intel Xeon), summing to 9.3 min.", "r²SCAN single point (10 atoms, 144 k-points, cell with vacuum): 58 s on 4 vCPUs (Intel Xeon).", "Together these used 7.1 vCPU-hours.", "These runs were for 6 cuts of its faces together."]}}